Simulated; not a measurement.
{"formula": "Cu2AlSe2S", "space_group": "Cc", "property": "electric field gradients and quadrupole couplings", "method": {"name": "r²SCAN", "program": "dft", "known_error": "In our tests on 74 crystals, 83 quadrupole couplings of various elements lay typically 10% from the measured ones, and within 25% four times in five, though small ones can be far off."}, "notes": ["The gradients are for atoms at rest. Vzz is the tensor's principal value of largest size. A coupling is the size of eQVzz/h, for the isotope's tabulated quadrupole moment Q (Stone, IAEA, INDC(NDS)-0833, 2021). A site's number counts its element's sites in the structure's order."], "caution": "Some of these results are doubtful; see the notes after them.", "structure": {"cell": {"a": 6.703, "b": 11.546, "c": 6.661, "beta": 110.46}, "sites": [["Cu", "4a", 0, 0.0747, 0], ["Cu", "4a", 0.0199, 0.2401, 0.5213], ["Al", "4a", 0.0379, 0.4143, 0.026], ["Se", "4a", 0.3925, 0.0833, 0.139], ["Se", "4a", 0.3975, 0.2539, 0.6406], ["S", "4a", 0.3954, 0.4174, 0.1402]], "relaxed_in": "r²SCAN", "starting_structure": "a calculated one from the Open Quantum Materials Database"}, "values": {"sites": {"Cu1": {"Vzz_1e21_V_per_m2": 1.41, "asymmetry": 0.62, "Vzz_axis": "towards a neighbouring Se", "isotope": "63Cu", "quadrupole_coupling_size_MHz": 7.49, "highest_NQR_line_MHz": 3.98}, "Cu2": {"Vzz_1e21_V_per_m2": -2.43, "asymmetry": 0.82, "Vzz_axis": "at 23° to its shortest bond (to S)", "isotope": "63Cu", "quadrupole_coupling_size_MHz": 12.9, "highest_NQR_line_MHz": 7.14}, "Al": {"Vzz_1e21_V_per_m2": -1.11, "asymmetry": 0.58, "isotope": "27Al", "quadrupole_coupling_size_MHz": 3.94, "highest_NQR_line_MHz": 1.12}, "Se1": {"Vzz_1e21_V_per_m2": -8.04, "asymmetry": 0.69}, "Se2": {"Vzz_1e21_V_per_m2": -4.9, "asymmetry": 0.29}, "S": {"Vzz_1e21_V_per_m2": 1.57, "asymmetry": 0.82, "isotope": "33S", "quadrupole_coupling_size_MHz": 2.64, "highest_NQR_line_MHz": 1.46}}}, "ground_state": {"method": "r²SCAN", "program": "dft", "energy_above_hull_meV_per_atom": 16, "magnetic_order": "none"}, "notes_on_the_results": {"notes": ["At Cu1, a coarser mesh of k-points changes the gradient by 6%.", "By Löwdin's projections, Cu1's d orbitals hold 9.70 electrons, and dxy + dx²−y² − (dxz + dyz)/2 − dz² is +0.03, with z along the axis of Vzz; Cu2's d orbitals hold 9.70 electrons, and dxy + dx²−y² − (dxz + dyz)/2 − dz² is −0.03, with z along the axis of Vzz. These counts move charge from anions to cations, so they compare only between sites with like neighbours, and to about 0.03 electron. A positive imbalance makes Vzz more positive, but uneven p orbitals, which aren't counted, often outweigh it.", "At Al, Se1, Se2 and S, a coarser mesh of k-points may change the gradient by up to a quarter, or by 0.04 × 10²¹ V/m² where it is small.", "Where the asymmetry is near 1, Vzz's sign and axis say little."]}, "run_times": {"this_property": ["r²SCAN single point with electric field gradients, 2 runs (12 atoms): 28 s (448 k-points) and 57 s (900 k-points) on 16 vCPUs (AMD EPYC).", "r²SCAN single point (12 atoms, 448 k-points): 43 s on 16 vCPUs (AMD EPYC).", "Together these used 34 vCPU-minutes."]}}